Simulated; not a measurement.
{"formula": "SiC", "space_group": "P6_3mc", "property": "spontaneous polarisation and its reversal", "method": {"name": "r²SCAN, with a search for a non-polar structure from which the Berry phase could be followed, at 0 K", "program": "The DFT code, with our own scripts for that search", "known_error": "The error of these figures isn't known, since our tests against measurement counted no such run."}, "notes": ["Of six far references that were found, DFT was given only the two that a learned potential, PET-OMat, chose after relaxing each itself. No value here is the potential's.", "The remaining notes are on the crystal's structure and ground state.", "The gap in r²SCAN is typically 20 to 30% too narrow, by our tests."], "caution": "Some of these results are doubtful; see the notes after them.", "structure": {"cell": {"a": 3.078, "c": 40.289}, "sites": [["Si", "2a", 0, 0, 0], ["Si", "2a", 0, 0, 0.125], ["Si", "2a", 0, 0, 0.2501], ["Si", "2b", "1/3", "2/3", 0.0625], ["Si", "2b", "1/3", "2/3", 0.3125], ["Si", "2b", "1/3", "2/3", 0.4376], ["Si", "2b", "1/3", "2/3", 0.6876], ["Si", "2b", "1/3", "2/3", 0.8751], ["C", "2a", 0, 0, 0.0469], ["C", "2a", 0, 0, 0.1719], ["C", "2a", 0, 0, 0.297], ["C", "2b", "1/3", "2/3", 0.1095], ["C", "2b", "1/3", "2/3", 0.3594], ["C", "2b", "1/3", "2/3", 0.4844], ["C", "2b", "1/3", "2/3", 0.7346], ["C", "2b", "1/3", "2/3", 0.9221]], "relaxed_in": "r²SCAN", "starting_structure": "a calculated one from the Materials Project"}, "values": {"spontaneous_polarisation_μC_per_cm2": null, "switching_barrier_upper_bound_meV_per_atom": null, "polar_well_depth_upper_bound_meV_per_atom": null, "ideal_switching_field_upper_bound_MV_per_cm": null}, "ground_state": {"method": "r²SCAN", "program": "dft", "energy_above_hull_meV_per_atom": 0, "magnetic_order": "none"}, "notes_on_the_results": {"notes": ["No polarisation or barrier is given. The reference is a non-polar structure halfway to the reversed crystal, but a point on the way to it couldn't be calculated. Each atom is taken straight to a nearby place of its kind in the reversed copy, so routes on which a group turns far, and most on which layers slide, aren't tried.", "Relaxed with its symmetry held, the reference has space group C2/c, and came out 670 meV per atom above the crystal.", "With its own axes and origin, it has a = 3.149 Å, b = 5.543 Å, c = 42.841 Å and beta = 91.6°, with Si at 4c (0.25, 0.25, 0), Si at 4e (0, 0.6968, 0.25), Si at 8f (0.0198, 0.0308, 0.3021), Si at 8f (0.0484, 0.3025, 0.8774), Si at 8f (0.0652, 0.031, 0.4241), C at 4a (0, 0, 0), C at 4e (0, 0.0282, 0.25), C at 8f (0.0206, 0.301, 0.8042), C at 8f (0.0473, 0.029, 0.3744) and C at 8f (0.0665, 0.3004, 0.9272).", "The reference lies so high that it says little of how firmly the crystal is polar, and no depth is given for the polar well.", "The search went on to far references, which take a large shear, or a shift of over 1.2 Å for some atom or 0.56 Å as a root mean square. Their paths' values are printed only for comparison, since a real crystal may well not switch by so long a route.", "A far one, in space group Cmce, lies 490 meV per atom above the crystal. Its unrelaxed path's barrier is 589 meV per atom, and it carries 194 μC/cm².", "A far one, in space group C2/c, lies 700 meV per atom above the crystal. Its unrelaxed path's barrier is 700 meV per atom, and it carries 194 μC/cm².", "The remaining notes are on the crystal's structure and ground state.", "One structure of this formula that might lie lower, SiC (a second form in space group R3m, with 98 atoms in its primitive cell), went uncalculated, so the energy above the hull may be too low."]}, "run_times": {"this_property": ["r²SCAN relaxation, 12 runs (32 atoms): from 7 s (64 k-points, 2 steps) to 27 s (64 k-points, 14 steps) on 16 vCPUs (AMD EPYC), summing to 3.3 min.", "r²SCAN single point with band energies, 10 runs (32 atoms): from 9 s (100 k-points, bands at 10 k-points) to 24 s (100 k-points, bands at 101 k-points) on 16 vCPUs (AMD EPYC), summing to 2.4 min.", "r²SCAN single point with Berry-phase polarisation, 28 runs (32 atoms, 200 k-points): 43 s to 4.8 min each on 16 vCPUs, summing to 48 min.", "r²SCAN single point with Berry-phase polarisation, stopped by an error, 2 runs (32 atoms, 200 k-points): 36 to 43 s each on 16 vCPUs (AMD EPYC).", "The learned potential PET-OMat, screening of polarisation-switching paths (32 atoms, 6 paths): 62 s on 4 vCPUs (AMD EPYC).", "Together these used 15 vCPU-hours."]}}